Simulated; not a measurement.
{"formula": "Y4PtAg", "space_group": "F-43m", "property": "relaxed structure and formation energy", "method": {"name": "r²SCAN", "program": "dft", "known_error": "On alloys and other crystals with few anions or none in our tests, it missed measured formation enthalpies by 0.05 eV per atom and volumes by 1.5% on average. Its competing phases and elements may have used any of our builds. Put on one zero, their energies agreed within 0.13 meV per atom in nine of ten, but about one magnetic run in fifty ended in another state."}, "notes": ["A learned potential took the relaxation's first steps, and DFT finished it. No distortion of lower symmetry was looked for, except any that an order of spins or orbitals brings, so the crystal may be unstable against one.", "The values with spin–orbit coupling rest on a further run, with no atom moved. All the others leave it out.", "The hull is built from a list of measured and predicted phases of these elements, in the same method. Most of those were relaxed by a learned potential and then loosely by DFT, which in a few left the potential's cell as it was.", "In our tests the cohesive energies of 22 transition metals missed by 0.4 eV per atom on average, and a compound carries its elements' errors in proportion.", "The states at the Fermi level are averaged over about 0.1 eV.", "A label such as Y1 counts that element's sites, in the structure's order.", "The formation energy is relative to hcp Y (ferromagnetic in r²SCAN, unlike the real metal; the moments lower that metal by about 40 meV per Y atom), fcc Pt and fcc Ag.", "Our list of phases has no other structure of this formula, so none was compared."], "values": {"formation_energy_eV_per_atom": -0.61, "energy_above_hull_meV_per_atom": 2, "cohesive_energy_eV_per_atom": 4.78, "band_gap_eV": 0.0, "states_at_fermi_level_per_eV_per_atom": 0.77, "unenhanced_sommerfeld_coefficient_mJ_per_K2_per_mol_of_atoms": 1.82, "density_g_per_cm3": 7.0, "volume_Å3_per_atom": 26.04, "magnetic_order": "none", "formation_energy_with_spin_orbit_eV_per_atom": -0.607, "band_gap_with_spin_orbit_eV": 0.0, "states_at_fermi_level_with_spin_orbit_per_eV_per_atom": 0.82, "dimensions_of_bonding": 3, "is_polar": false, "nearest_neighbours_Å": {"Y–Pt": 2.83, "Ag–Ag": 3.14, "Y–Ag": 3.24}, "neighbours": {"Y1": "3 Pt at 2.87 Å, 3 Ag at 3.30 Å and 6 Y (3 at 3.48 and 3 at 3.57 Å)", "Y2": "2 Ag at 3.24 Å, 10 Y (2 at 3.48, 4 at 3.56 and 4 at 3.60 Å) and 2 Pt at 3.48 Å", "Y3": "2 Pt at 2.83 Å (155° apart), 2 Ag at 3.48 Å and 10 Y (2 at 3.57, 4 at 3.60 and 4 at 3.63 Å)", "Pt": "9 Y (3 at 2.83, 3 at 2.87 and 3 at 3.48 Å)", "Ag": "3 Ag at 3.14 Å and 9 Y (3 at 3.24, 3 at 3.30 and 3 at 3.48 Å) [icosahedron]"}, "lowest_mixture_of_other_formulas": [{"formula": "Y3Pt", "space_group": "Pnma", "share_of_atoms": 0.667, "formation_energy_eV_per_atom": -0.756, "structure_is_from": "the Materials Project"}, {"formula": "YAg", "space_group": "Pm-3m", "share_of_atoms": 0.333, "formation_energy_eV_per_atom": -0.323, "structure_is_from": "the Materials Project"}], "energy_above_that_mixture_meV_per_atom": 2}, "structure": {"cell": {"a": 13.572}, "sites": [["Y", "16e", 0.1055, 0.1055, 0.1055], ["Y", "24f", 0.3145, 0, 0], ["Y", "24g", 0.5606, 0.25, 0.25], ["Pt", "16e", 0.894, 0.894, 0.894], ["Ag", "16e", 0.3319, 0.3319, 0.3319]], "relaxed_in": "r²SCAN", "before_relaxation": {"source": "a calculated one from the Alexandria database", "space_group": "F-43m", "cell": {"a": 13.601}, "sites": [["Y", "16e", 0.1063, 0.1063, 0.1063], ["Y", "24f", 0.3148, 0, 0], ["Y", "24g", 0.5611, 0.25, 0.25], ["Pt", "16e", 0.8945, 0.8945, 0.8945], ["Ag", "16e", 0.333, 0.333, 0.333]]}}, "notes_on_the_results": {"notes": ["The relaxed crystal is itself among the listed phases, one from Alexandria.", "No lower state came from starting with parallel or opposed spins."]}, "run_times": {"relaxation_and_ground_state": ["The learned potential PET-MAD, first guess at the structure, which DFT may not use (24 atoms): 14 s on 4 vCPUs (AMD EPYC).", "r²SCAN single point, 2 runs (24 atoms): 34 s (4×4×4 k-mesh, light settings) and 44 s (16 k-points, spin-polarised) on 4 vCPUs (Intel Xeon).", "r²SCAN single point, 10 runs: from 9 s (24 atoms, 6×6×6 k-mesh) to 1.7 min (48 atoms, 32 k-points, spin-polarised, light settings) on 16 vCPUs, summing to 6.9 min.", "r²SCAN relaxation (24 atoms, 4×4×4 k-mesh, 5 steps): 25 s on 16 vCPUs (Intel Xeon).", "r²SCAN single point with band energies (24 atoms, 4×4×4 k-mesh, bands at 32 k-points): 31 s on 16 vCPUs (Intel Xeon).", "r²SCAN single point with density of states (24 atoms, 3×3×3 k-mesh, 6×6×6 k-mesh for the density of states): 21 s on 16 vCPUs (Intel Xeon).", "r²SCAN+SOC single point with density of states (24 atoms, 3×3×3 k-mesh, 6×6×6 k-mesh for the density of states): 81 s on 16 vCPUs (Intel Xeon).", "Together these used 2.6 vCPU-hours."]}}